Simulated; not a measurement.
{"formula": "CH6CaN2O10Re2", "space_group": "P-1", "property": "effective masses", "method": {"name": "r²SCAN+rVV10 without spin–orbit coupling or phonons, as the bare bands' conductivity masses, averaged over each edge's carriers at 300 K", "program": "The DFT code and BoltzTraP2 26.3.1"}, "notes": ["A carrier's mass is the harmonic mean over directions.", "The distance to the next band is the least at one k-point, among the states within 0.1 eV of the edge.", "A density-of-states mass gives the effective density of states at 300 K, and can lie under the conductivity mass where a band isn't parabolic.", "Spin–orbit coupling on its heavy atoms can change the masses markedly.", "Values are capped at 50 mₑ. A heavier mass is only rough, and the interpolation's noise can make it far too light.", "Coordinates of k are in the reciprocal axes of the conventional cell.", "The remaining notes are on the crystal's structure and ground state.", "The gap in r²SCAN+rVV10 is typically 20 to 30% too narrow, by our tests."], "caution": "Some of these results are doubtful; see the notes after them.", "structure": {"cell": {"a": 7.212, "b": 8.977, "c": 8.897, "alpha": 110.88, "beta": 90.24, "gamma": 105.15}, "sites": [["Ca", "2i", 0.075, 0.2169, 0.4851], ["Re", "2i", 0.2141, 0.6677, 0.8328], ["Re", "2i", 0.3418, 0.618, 0.3541], ["C", "2i", 0.2572, 0.1215, 0.7604], ["O", "2i", 0.1272, 0.7619, 0.7215], ["O", "2i", 0.123, 0.0649, 0.6453], ["O", "2i", 0.0995, 0.4563, 0.7543], ["O", "2i", 0.1715, 0.7585, 0.0312], ["O", "2i", 0.2184, 0.4698, 0.4278], ["O", "2i", 0.2312, 0.0933, 0.2607], ["O", "2i", 0.2499, 0.7881, 0.4266], ["O", "2i", 0.3159, 0.5396, 0.1464], ["O", "2i", 0.4163, 0.3211, 0.5759], ["O", "2i", 0.4614, 0.7039, 0.8252], ["N", "2i", 0.24, 0.2306, 0.9034], ["N", "2i", 0.4196, 0.0732, 0.7405], ["H", "2i", 0.1288, 0.2807, 0.9108], ["H", "2i", 0.1835, -0.0169, 0.1783], ["H", "2i", 0.3509, 0.2899, 0.9922], ["H", "2i", 0.3343, 0.1574, 0.2199], ["H", "2i", 0.4256, 0.983, 0.6349], ["H", "2i", 0.4665, 0.8775, 0.1738]], "relaxed_in": "r²SCAN+rVV10", "starting_structure": "a calculated one from the Materials Project"}, "values": {"electron_mass_mₑ": 19, "electron_masses_by_direction_mₑ": {"at 11° from [110]": 13, "at 9° from [101]": 20, "at 14° from [1−1−1]": 34}, "electron_mass_within_layers_mₑ": 17, "electron_density_of_states_mass_mₑ": 11, "effective_density_of_conduction_states_at_300_K_per_cm3": 8.6e+20, "conduction_bottom_at": "zone-boundary point k = (0.5, 0, −0.5)", "distance_to_the_next_conduction_band_eV": 0.01, "hole_mass_mₑ": "over 50", "hole_masses_by_direction_mₑ": {"at 15° from [1−10]": 32, "at 2° from [110]": "over 50", "at 7° from the normal to the ab plane": "over 50"}, "hole_mass_within_layers_mₑ": 41, "hole_density_of_states_mass_mₑ": 19, "effective_density_of_valence_states_at_300_K_per_cm3": 2.1e+21, "valence_top_at": "near k = (0, 0.33, −0.25)", "distance_to_the_next_valence_band_eV": 0.0}, "ground_state": {"method": "r²SCAN+rVV10", "program": "dft", "energy_above_hull_meV_per_atom": 41, "magnetic_order": "none"}, "notes_on_the_results": {"notes": ["Holes, whose edge lies at a point near k = (0, 0.33, −0.25): 31.8 mₑ at 15° from [1−10], 57 at 2° from [110] and 120 at 7° from the normal to the ab plane, with a harmonic mean of 52. Within the layers the mass runs from 32.1 mₑ at 14° from [1−10] to 57 along [110], with a harmonic mean of 41.1, or 39.1 with the heavier counted as 50. Their density-of-states mass, with all bands and valleys, is 19.2 mₑ. At the edge's own wavevector, the next band lies 0.05 eV lower. Among the states within 0.1 eV of the edge, that vertical distance falls to zero.", "HSE06 puts the valence top at zone-boundary point k = (0, 0.5, −0.5), so the holes' masses may differ from these."], "on_the_method": {"known_error": "We have no test on bands as narrow as its electrons' and holes', whose masses depend strongly on the functional, and whose real carriers often hop as small polarons."}}, "run_times": {"this_property": ["r²SCAN+rVV10 single point with band energies, 5 runs (44 atoms, 24 k-points): from 10 s (bands at 1 k-point) to 58 s (bands at 320 k-points) on 16 vCPUs (AMD EPYC), summing to 2.9 min.", "BoltzTraP2, band interpolation and Boltzmann transport (44 atoms, 10 bands, 81 irreducible k-points): 3 s on 4 vCPUs (Intel Xeon).", "Together these used 47 vCPU-minutes."]}}